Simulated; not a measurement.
{"formula": "C11H11NO5Zn", "space_group": "P-1", "property": "band gap", "method": {"name": "HSE06, without phonons or spin–orbit coupling, but for the values that name the coupling", "program": "dft"}, "notes": ["Coordinates of k are in the reciprocal axes of the conventional cell."], "structure": {"cell": {"a": 8.031, "b": 8.728, "c": 8.646, "alpha": 102.59, "beta": 99.77, "gamma": 98.69}, "sites": [["N", "2i", 0.1631, 0.4678, 0.1438], ["H", "2i", -0.009, 0.702, 0.7775], ["H", "2i", 0.0195, 0.5491, 0.3056], ["H", "2i", 0.0371, 0.2344, 0.0192], ["H", "2i", 0.2068, 0.2479, 0.1841], ["H", "2i", 0.2106, 0.9639, 0.067], ["H", "2i", 0.2364, 0.5493, 0.5988], ["H", "2i", 0.2458, 0.4207, 0.9248], ["H", "2i", 0.3171, 0.6219, 0.0484], ["H", "2i", 0.4105, 0.4628, 0.1019], ["H", "2i", 0.4692, -0.017, 0.2759], ["H", "2i", 0.4518, 0.7761, 0.5852], ["Zn", "2i", 0.0765, 0.8977, 0.3902], ["C", "2i", 0.0995, 0.3022, 0.1421], ["C", "2i", 0.1142, 0.5865, 0.237], ["C", "2i", 0.2006, 0.9731, 0.752], ["C", "2i", 0.2439, 0.2323, 0.5063], ["C", "2i", 0.2919, 0.4958, 0.0484], ["C", "2i", 0.3371, 0.9798, 0.0379], ["C", "2i", 0.3523, 0.5278, 0.5564], ["C", "2i", 0.3544, 0.9874, 0.8818], ["C", "2i", 0.3776, 0.3714, 0.5066], ["C", "2i", 0.4825, -0.0086, 0.1554], ["C", "2i", 0.4737, 0.6556, 0.5494], ["O", "2i", 0.0811, 0.0433, 0.7889], ["O", "2i", 0.1326, 0.259, 0.591], ["O", "2i", 0.1673, 0.7316, 0.2476], ["O", "2i", 0.2023, 0.8914, 0.6126], ["O", "2i", 0.2506, 0.0984, 0.4189]], "relaxed_in": "r²SCAN+rVV10", "starting_structure": "a measured one from the Crystallography Open Database"}, "values": {"band_gap_eV": 4.45, "gap_type": "indirect", "valence_top_at": "zone-boundary point k = (0, 0.5, −0.5)", "conduction_bottom_at": "zone-boundary point k = (0.5, 0.5, −0.5)", "least_direct_gap_eV": 4.48, "least_direct_gap_at": "zone-boundary point k = (0.5, 0, 0)", "band_gap_with_spin_orbit_eV": 4.45}, "ground_state": {"method": "r²SCAN+rVV10", "program": "dft", "energy_above_hull_meV_per_atom": 162, "band_gap_eV": 3.39, "magnetic_order": "none"}, "notes_on_the_results": {"notes": ["Spin–orbit coupling doesn't change the gap in r²SCAN on this structure, and so is taken not to change HSE06's.", "The remaining notes are on the crystal's structure and ground state.", "Its volume ends 5% smaller than in the measured structure from which it began. The calculation leaves out thermal and zero-point expansion."], "on_the_method": {"known_error": "In our tests on crystals other than halides to which it gave 4 to 6 eV, HSE06 missed 14 measured band gaps by 0.4 eV on average, nearly always too narrow, and 28 edges of absorption by as much, either way."}}, "run_times": {"this_property": ["HSE06 single point with band energies (58 atoms, 18 k-points, bands at 6 k-points): 43 s on 32 vCPUs (AMD EPYC).", "r²SCAN single point, 2 runs (58 atoms): 10 s (18 k-points) and 28 s (96 k-points) on 16 vCPUs (AMD EPYC).", "r²SCAN single point with band energies, 3 runs (58 atoms, 18 k-points): from 15 s (bands at 15 k-points) to 24 s (bands at 93 k-points) on 16 vCPUs (AMD EPYC), summing to 58 s.", "r²SCAN+SOC single point with band energies (58 atoms, 18 k-points, with a search for the band edges over many further k-points): 42 s on 16 vCPUs (AMD EPYC).", "Together these used 60 vCPU-minutes.", "Of these, the runs added for a study of the band edges with spin–orbit coupling (methods run: r²SCAN, r²SCAN+SOC) used 37 vCPU-minutes.", "A calculation may also rest on runs that weren't added for it."]}}